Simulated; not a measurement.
{"formula": "LaTaNbIr2", "space_group": "I-4m2", "property": "Mössbauer parameters", "of": {"nucleus": "193Ir"}, "method": {"name": "r²SCAN", "program": "dft", "known_error": "These runs use's own PAW data, which differ from the ground state's."}, "notes": ["Spin–orbit coupling is left out, which can move the gradients at and beside Ta and Ir. In our tests it moved some heavy elements' by next to nothing, and Bi's in Bi₂Se₃ by over half."], "values": {"sites": {"Ir": {"isomer_shift_mm_per_s": 2.71, "quadrupole_splitting_mm_per_s": -3.27, "Vzz_1e21_V_per_m2": -21.1, "asymmetry": 0.18, "Vzz_axis": "along c (towards a neighbouring Ir)"}}}, "structure": {"cell": {"a": 4.472, "c": 10.633}, "sites": [["La", "2a", 0, 0, 0], ["Ta", "2c", 0, 0.5, 0.25], ["Nb", "2d", 0, 0.5, 0.75], ["Ir", "4e", 0, 0, 0.3717]], "relaxed_in": "r²SCAN", "starting_structure": "a calculated one from the Alexandria database"}, "ground_state": {"method": "r²SCAN", "program": "dft", "energy_above_hull_meV_per_atom": 5, "magnetic_order": "none"}, "notes_on_the_results": {"notes": ["The parameters are for atoms at rest. Velocities are for the γ ray of 73 keV. The splitting has the sign of eQVzz, for the ground level's tabulated quadrupole moment Q of +751 mb (Stone, IAEA, INDC(NDS)-0833, 2021).", "By Löwdin's projections in the DFT code, Ir's d orbitals hold 7.86 electrons, and dxy + dx²−y² − (dxz + dyz)/2 − dz² is −0.04, with z along the axis of Vzz. These counts move charge from anions to cations, so they compare only between sites with like neighbours, and to about 0.03 electron. A positive imbalance makes Vzz more positive, but uneven p orbitals, which aren't counted, often outweigh it.", "The isomer shift is against Ir metal, from the density at the nucleus by a straight line that is fitted to the measured shifts of 7 sites. So few sites make the known error itself unsure, and five of them are complex ions, which we calculated in salts of our own choice."]}, "run_times": {"this_property": ["r²SCAN single point with electric field gradients (5 atoms, 3,888 k-points): 1.7 min on 4 vCPUs (Intel Xeon).", "r²SCAN single point with electric field gradients on a coarser k-mesh as a check (5 atoms, 1,728 k-points): 26 s on 4 vCPUs (Intel Xeon).", "r²SCAN single point (5 atoms, 864 k-points): 22 s on 4 vCPUs (AMD EPYC).", "Together these used 9.9 vCPU-minutes."]}}